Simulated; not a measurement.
{"formula": "AuSe2Br", "space_group": "Cm", "property": "Bader charges", "method": {"name": "r²SCAN+rVV10, with Bader's analysis of the density", "program": "our DFT code", "known_error": "In our tests on over 100 crystals, our DFT code's and VASP's mean charges of an element differed by 0.01 e in the median, and by about 0.3 e at most, in perchlorates, where our DFT code's match a calculation with all the electrons."}, "notes": ["Sites are numbered by element in the order of the structure's list, and are given only where an element's atoms differ by 0.05 e or more.", "A Bader charge is not an oxidation state: in a salt it's usually smaller, and in an alloy it also counts how the atoms share the space.", "Our own script averages the atoms' charges, and gives any maximum of the density on a bond between two like atoms of a non-metal or metalloid to those atoms.", "Electrons between the atoms, as in an electride, count as an atom's unless the density has a maximum there.", "The values leave out spin–orbit coupling."], "caution": "The crystal's structure or ground state is in some doubt; see the notes after the results.", "structure": {"cell": {"a": 12.409, "b": 3.737, "c": 4.46, "beta": 104.04}, "sites": [["Au", "2a", 0, 0, 0], ["Se", "2a", 0.4208, 0, 0.6306], ["Se", "2a", 0.5779, 0, 0.3639], ["Br", "2a", 0.244, 0, 0.9149]], "relaxed_in": "r²SCAN+rVV10", "starting_structure": "a calculated one from the Open Quantum Materials Database"}, "values": {"mean_charges_e": {"Au": 0.19, "Se": 0.12, "Br": -0.44}, "charges_of_unlike_sites_e": {"Se1": 0.17, "Se2": 0.07}, "mean_basin_volumes_Å3": {"Au": 21.5, "Se": 23.3, "Br": 32.2}}, "ground_state": {"method": "r²SCAN+rVV10", "program": "our DFT code", "energy_above_hull_meV_per_atom": 23, "magnetic_order": "none"}, "notes_on_the_results": {"notes": ["The remaining notes are on the crystal's structure and ground state.", "Another structure of this formula, one from Alexandria in space group Cmcm, lies 18 meV per atom below the crystal.", "The ground state's bands, in r²SCAN+rVV10, touch or overlap only slightly, and that functional can close a real gap."]}, "run_times": {"this_property": ["Our DFT code, r²SCAN+rVV10 single point with Bader charges (4 atoms, 2,304 k-points): 11 s on 16 vCPUs (AMD EPYC)."]}}